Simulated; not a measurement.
{"material": "amorphous Si₉₀Al₁₀ oxynitride with 90% N", "nominal_atomic_percent": {"Al": 4.26, "N": 51.62, "O": 5.74, "Si": 38.38}, "how_its_cells_were_made": "The learned potential PET-MAD-S 1.6 cooled 6 melts of about 101 atoms (starting temperature 3700 to 4300 K) at 81 to 94 K/ps, with its pressure corrected to DFT's, to 45% of their starting temperature, and then to 300 K in a few ps. VASP, in r²SCAN+rVV10 without spin, then relaxed each glass's atoms and volume at 0 K. Springs kept the hot anions from pairing. So fast a quench leaves more disorder than a real glass has, and the composition may really crystallise or unmix.", "cell": "Number 1 of 6. One cell's values scatter about the glass's.", "atoms_in_the_cell": {"Al": 4, "N": 52, "O": 6, "Si": 39}, "structure": {"method": "A learned potential's quench, last relaxed in r²SCAN+rVV10 by our DFT code.", "cubic_cell_side_angstrom": 10.399, "positions_angstrom": {"Al": [[8.05, 7.78, 7.77], [6.76, 10.11, 0.72], [2.98, 0.29, 9.27], [1.89, 4.2, 2.14]], "N": [[0.58, 2.82, 1.26], [7.61, 3.72, 8.61], [4.89, 3.66, 8.64], [7.95, 3.28, 0.98], [1.48, 0.92, 10.21], [4.18, 1.46, 10.16], [0.87, 0.74, 2.95], [2.22, 5.48, 5.23], [8.29, 6.85, 2.44], [2.68, 0.23, 4.9], [0.99, 8.0, 4.52], [5.29, 6.21, 9.78], [9.82, 5.18, 7.46], [9.57, 7.53, 8.84], [0.02, 5.06, 9.87], [2.95, 7.53, 0.57], [8.21, 8.84, 6.01], [3.47, 0.09, 7.49], [1.39, 5.99, 2.59], [6.08, 1.24, 1.89], [3.23, 2.75, 6.24], [6.04, 8.22, 3.79], [5.26, 3.88, 0.95], [1.02, 1.14, 7.19], [6.4, 3.04, 3.5], [7.3, 1.0, 9.94], [6.93, 0.34, 4.68], [7.11, 5.5, 4.07], [0.21, 8.27, 1.13], [3.1, 1.04, 2.09], [5.0, 9.48, 1.03], [8.67, 1.56, 2.85], [8.82, 3.09, 6.15], [2.46, 3.09, 3.59], [0.68, 3.36, 5.58], [6.63, 6.61, 7.76], [9.59, 10.07, 8.93], [2.9, 8.42, 2.85], [7.68, 1.05, 7.31], [9.68, 0.63, 5.26], [3.02, 4.57, 0.51], [9.83, 5.82, 4.79], [7.01, 8.93, 8.94], [4.27, 5.37, 7.07], [9.32, 9.21, 3.56], [5.15, 6.64, 1.99], [6.07, 3.46, 6.2], [1.9, 6.3, 8.74], [3.49, 7.94, 5.73], [1.56, 9.05, 9.03], [9.62, 2.54, 9.22], [4.2, 8.23, 8.51]], "O": [[4.66, 5.17, 4.59], [9.41, 4.21, 2.93], [1.82, 3.33, 9.05], [8.15, 9.24, 1.18], [0.33, 8.98, 6.62], [5.66, 9.24, 6.4]], "Si": [[8.71, 5.58, 3.5], [2.55, 8.79, 4.5], [1.71, 7.54, 1.81], [1.77, 4.87, 9.69], [8.12, 0.25, 5.89], [7.87, 0.01, 8.72], [6.42, 3.05, 1.77], [9.3, 2.93, 1.99], [9.94, 8.79, 5.17], [4.17, 9.0, 6.97], [2.4, 1.32, 3.6], [4.21, 8.13, 1.74], [3.75, 6.15, 5.66], [9.73, 0.45, 3.53], [7.98, 2.51, 9.85], [4.52, 0.71, 1.28], [4.49, 3.64, 6.98], [2.65, 1.1, 6.44], [2.72, 7.73, 9.26], [5.54, 5.37, 8.3], [9.1, 8.32, 2.09], [10.25, 2.01, 6.17], [4.66, 5.52, 0.8], [1.49, 1.19, 1.45], [0.74, 2.39, 9.88], [9.84, 4.5, 5.92], [0.16, 6.25, 8.59], [6.07, 4.28, 4.64], [4.28, 3.15, 10.12], [1.04, 6.31, 4.27], [6.57, 9.04, 5.06], [6.98, 1.42, 3.41], [10.3, 8.73, 9.84], [5.81, 7.68, 8.91], [2.26, 3.74, 5.14], [0.54, 9.99, 7.85], [6.56, 6.84, 3.06], [9.34, 4.18, 8.77], [7.42, 2.83, 7.09]]}}, "density": {"method": "The volume that VASP's r²SCAN+rVV10 gave after the learned potential's quench.", "known_error": "It was 4% from the measured density (root mean square) in 45 oxide glasses and dense films.", "g_per_cm3": 2.99}, "thermal_conductivity": {"method": "Calculated by the harmonic theory of Allen and Feldman, in r²SCAN+rVV10 without spin, by our plane-wave PAW DFT code. That relaxed the cell's atoms again at its volume, to 0.003 eV/Å, and found its force constants by perturbation theory, at 500 eV and Γ. They were interpolated to 4×4×4 wavevectors, with the long-ranged forces of the Born charges. A mode's diffusivity sums its couplings to the others by the heat flux, and we gave that sum's delta function a Gaussian's standard deviation of 1.8 meV, which is four spacings of the lower half of the modes. The modes have Bose–Einstein statistics, and the structure is frozen at every temperature. Anharmonicity, the long free paths of sound waves, any electrons' heat and a film's interfaces are left out.", "known_error": "It usually reads low, and it failed its check on films. For about 55 bulk oxide glasses at room temperature, it gave a median 0.8 of the measured value, and 0.65 to 1.1 for eight in ten. About a quarter of those were measured as diffusivities, which we multiplied by our own heat capacities. For 19 oxide and nitride films the median was 0.8 too, but that range was 0.5 to 1.6, and it predicted the changes between one laboratory's films no better than assuming none. In–Zn and In–Ga–Zn oxides read 0.45 to 0.75, and no oxide of Hf or Zr could be checked. Other temperatures are nearly unchecked, and the cold values can be much lower still, as Si₃N₄'s was at 100 K.", "cautions": ["Some of these results are doubtful; see the notes after them."], "at_300_k_w_per_m_k": 1.39, "along_x_y_and_z_at_300_k_w_per_m_k": [1.29, 1.51, 1.37], "by_temperature_w_per_m_k": {"100 K": 0.495, "150 K": 0.809, "200 K": 1.06, "250 K": 1.25, "300 K": 1.39, "400 K": 1.58, "500 K": 1.7, "600 K": 1.78}, "notes_on_the_results": {"cautions": ["In this cell, halving or doubling the Gaussian changes the value at 100 K by 15%."]}}, "dielectric_response": {"method": "Perturbation theory in r²SCAN+rVV10 by our DFT code, on a shifted 2×2×2 mesh, with the ions' part from the harmonic modes at Γ. One soft mode can dominate that part in a cell.", "known_error": "These weren't themselves checked against measurements. In 356 oxide cells both constants were a median 2% above those of a method in VASP, whose static constant erred by about 25% against measured oxides. That one was 1.6 to 1.8 times too high for five of nine films with much La or Zr, and only 0.4 to 0.6 of the four highest measured constants, those of Nb₂O₅, SrTa₂O₆, LaLuO₃ and a bismuth borate.", "electronic_dielectric_constant": 4.0, "static_dielectric_constant": 9.18, "mean_born_charges_e": {"Al": 2.98, "N": -2.43, "O": -2.08, "Si": 3.25}}, "run_times": ["r²SCAN+rVV10 relaxation, perturbation theory with a field and Allen–Feldman sums in our DFT code (101 atoms): 439 s on 16 vCPUs (AMD EPYC)."]}